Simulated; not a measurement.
{"formula": "Cu3Sc2(SeO3)6", "space_group": "P2_1/c", "property": "relaxed structure and formation energy", "method": {"name": "r²SCAN", "program": "dft", "known_error": "On oxides and halides in our tests, it missed measured formation enthalpies by 0.07 eV per atom and volumes by 1% on average. Its competing phases and elements may have used any of our builds. Put on one zero, their energies agreed within 0.13 meV per atom in nine of ten, but about one magnetic run in fifty ended in another state."}, "notes": ["A learned potential took the relaxation's first steps, and DFT finished it. No distortion of lower symmetry was looked for, except any that an order of spins or orbitals brings, so the crystal may be unstable against one.", "The hull is built from a list of measured and predicted phases of these elements, in the same method. Most of those were relaxed by a learned potential and then loosely by DFT, which in a few left the potential's cell as it was.", "In our tests the cohesive energies of 22 transition metals missed by 0.4 eV per atom on average, and a compound carries its elements' errors in proportion.", "A label such as Cu1 counts that element's sites, in the structure's order.", "Our list of phases has no other structure of this formula, so none was compared.", "r²SCAN binds monovalent Cu in oxides too weakly against divalent Cu and the metal, by about 0.1 eV for each Cu atom in our test against measurement. So it makes Cu₂O unstable against CuO and Cu, though the real one is stable.", "Its gap is called direct or indirect in the zone of the magnetic cell, which is twice as large as the crystal's primitive cell and folds its bands.", "r²SCAN can choose the wrong magnetic order, or give one to a crystal that really has none."], "caution": "Some of these results are doubtful; see the notes after them.", "structure": {"cell": {"a": 5.54, "b": 19.459, "c": 9.287, "beta": 124.14}, "sites": [["Cu", "2a", 0, 0, 0], ["Cu", "4e", 0.2934, 0.0127, 0.6749], ["Sc", "4e", 0.2734, 0.1538, 0.2405], ["Se", "4e", 0.0262, 0.7201, 0.0527], ["Se", "4e", 0.2323, 0.5905, 0.8542], ["Se", "4e", 0.4263, 0.6131, 0.4776], ["O", "4e", 0.0089, 0.7101, 0.2289], ["O", "4e", 0.0674, 0.196, 0.9925], ["O", "4e", 0.0848, 0.5766, 0.397], ["O", "4e", 0.1234, 0.5352, 0.9535], ["O", "4e", 0.2966, 0.5328, 0.7366], ["O", "4e", 0.3337, 0.0555, 0.8721], ["O", "4e", 0.392, 0.7236, 0.148], ["O", "4e", 0.4221, 0.1042, 0.4799], ["O", "4e", 0.4747, 0.5904, 0.3174]], "relaxed_in": "r²SCAN", "before_relaxation": {"source": "a guess, made by putting other elements into another crystal's structure, and relaxing or resizing it with learned potentials", "space_group": "P2_1/c", "cell": {"a": 5.562, "b": 19.447, "c": 9.311, "beta": 123.94}, "sites": [["Cu", "2a", 0, 0, 0], ["Cu", "4e", 0.2964, 0.0134, 0.6747], ["Sc", "4e", 0.2734, 0.1547, 0.2378], ["Se", "4e", 0.0402, 0.7205, 0.0597], ["Se", "4e", 0.2264, 0.5889, 0.8525], ["Se", "4e", 0.4233, 0.6137, 0.4785], ["O", "4e", 0.0071, 0.7105, 0.23], ["O", "4e", 0.0627, 0.1959, 0.9901], ["O", "4e", 0.083, 0.5767, 0.3969], ["O", "4e", 0.1212, 0.5299, 0.9491], ["O", "4e", 0.3009, 0.5326, 0.7357], ["O", "4e", 0.3376, 0.0555, 0.873], ["O", "4e", 0.4057, 0.7275, 0.1635], ["O", "4e", 0.4357, 0.1061, 0.4809], ["O", "4e", 0.4698, 0.5919, 0.3175]]}}, "values": {"formation_energy_eV_per_atom": -1.344, "energy_above_hull_meV_per_atom": 0, "cohesive_energy_eV_per_atom": 4.31, "band_gap_eV": 1.38, "gap_is_direct": false, "least_direct_gap_eV": 1.41, "density_g_per_cm3": 4.18, "volume_Å3_per_atom": 14.29, "magnetic_order": "antiferromagnetic", "kind_of_order_is_decided_in_this_method": true, "net_moment_μB_per_formula_unit": 0.0, "dimensions_of_bonding": 3, "is_polar": false, "nearest_neighbours_Å": {"Se–O": 1.67, "Cu–O": 1.91, "Sc–O": 2.05}, "neighbours": {"Cu1": "4 O (2 at 1.96 and 2 at 1.97 Å) [CuO₄ square]", "Cu2": "5 O (4 at 1.91 to 1.97 and 1 at 2.30 Å)", "Sc": "6 O at 2.05 to 2.23 Å [ScO₆ octahedron, angles 83 to 97°]", "Se1, Se2 and Se3": "3 O at 1.67 to 1.75 Å [SeO₃ trigonal pyramid]", "O1, O2, O7 and O8": "1 Se at 1.67 to 1.70 Å and 1 Sc at 2.05 to 2.12 Å (Se–O–Sc 124 to 136°)", "O3": "1 Se at 1.75 Å, 1 Cu at 1.96 Å (Se–O–Cu 127°) and 1 Sc at 2.23 Å", "O4 and O5": "1 Se at 1.73 to 1.74 Å and 2 Cu at 1.95 to 1.97 Å", "O6": "1 Se at 1.70 Å and 1 Cu at 1.91 Å (Se–O–Cu 134°)", "O9": "1 Se at 1.71 Å, 1 Sc at 2.15 Å and 1 Cu at 2.30 Å"}, "shortest_distances_of_other_pairs_Å": {"Cu–Cu": 3.08, "Cu–Sc": 3.53}, "lowest_mixture_of_other_formulas": [{"formula": "CuSeO3", "space_group": "Pbca", "share_of_atoms": 0.517, "formation_energy_eV_per_atom": -0.789, "structure_is_from": "the Materials Project"}, {"formula": "Sc2(SeO3)3", "space_group": "P6_3/m", "share_of_atoms": 0.483, "formation_energy_eV_per_atom": -1.937, "structure_is_from": "the Materials Project"}], "energy_above_that_mixture_meV_per_atom": 0}, "notes_on_the_results": {"notes": ["Through its 4 O, Cu1 shares corners with 2 Cu (Cu–O–Cu 116°), 2 Sc and 4 Se. Through its 5 O, Cu2 shares an edge with 1 Cu, and corners with 1 Cu (Cu–O–Cu 116°), 1 Sc and 5 Se. Through its 6 O, Sc shares corners with 2 Cu and 6 Se. Through its 3 O, Se1 shares corners with 3 Sc. Through its 3 O, Se2 shares corners with 4 Cu and 1 Sc. Through its 3 O, Se3 shares corners with 3 Cu and 2 Sc.", "The formation energy is relative to fcc Cu, hcp Sc (ferromagnetic in r²SCAN, unlike the real metal; the moments lower that metal by about 40 meV per Sc atom), trigonal Se and O₂ molecules.", "The relaxed crystal is itself among the listed phases, one built by analogy with a form of Cu₃In₂Se₆O₁₈.", "Without a U, the gap in r²SCAN of a compound with moments on an open d shell can be several times too narrow."]}, "run_times": {"relaxation_and_ground_state": ["The learned potential PET-MAD, first guess at the structure, which DFT may not use (58 atoms): 19 s on 4 vCPUs (AMD EPYC).", "r²SCAN single point, 26 runs: from 6 s (58 atoms, 12 k-points, light settings) to 9.2 min (116 atoms, 24 k-points, spin-polarised) on 16 vCPUs, summing to 29 min.", "r²SCAN relaxation, 3 runs (spin-polarised): from 34 s (58 atoms, 12 k-points, 8 steps) to 62 s (116 atoms, 6 k-points, 7 steps) on 16 vCPUs (AMD EPYC), summing to 2.4 min.", "r²SCAN single point with band energies, 2 runs (116 atoms, 24 k-points, spin-polarised): 8.8 min (bands at 26 k-points) and 13 min (bands at 29 k-points) on 16 vCPUs (Intel Xeon).", "Together these used 14 vCPU-hours."]}}